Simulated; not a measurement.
{"formula": "K2CaZrSe4", "space_group": "P2/m", "property": "effective masses", "method": {"name": "r²SCAN+rVV10 without spin–orbit coupling or phonons, as the bare bands' conductivity masses, averaged over each edge's carriers at 300 K", "program": "The DFT code and BoltzTraP2 26.3.1", "known_error": "In our tests against HSE06 with spin–orbit coupling, r²SCAN's mean masses were 8% off for the electrons of 12 semiconductors and 13% off for the holes of nine, which were mostly too light."}, "notes": ["A carrier's mass is the harmonic mean over directions.", "The distance to the next band is the least at one k-point, among the states within 0.1 eV of the edge."], "caution": "The crystal's structure or ground state is in some doubt; see the notes after the results.", "values": {"electron_mass_mₑ": 0.65, "electron_masses_by_direction_mₑ": {"along b": 0.27, "along [101]": 1.2, "at 4° from [10−1]": 7.1}, "electron_density_of_states_mass_mₑ": 1.1, "effective_density_of_conduction_states_at_300_K_per_cm3": 3e+19, "conduction_bottom_at": "Γ", "distance_to_the_next_conduction_band_eV": 1.09, "hole_mass_mₑ": 0.57, "hole_masses_by_direction_mₑ": {"along b": 0.26, "along a": 0.88, "normal to the ab plane": 2.8}, "hole_density_of_states_mass_mₑ": 0.78, "effective_density_of_valence_states_at_300_K_per_cm3": 1.7e+19, "valence_top_at": "Γ", "distance_to_the_next_valence_band_eV": 0.13}, "structure": {"cell": {"a": 7.179, "b": 4.081, "c": 7.855, "beta": 107.04}, "sites": [["K", "1a", 0, 0, 0], ["K", "1e", 0.5, 0.5, 0], ["Ca", "1f", 0, 0.5, 0.5], ["Zr", "1g", 0.5, 0, 0.5], ["Se", "2m", 0.2588, 0, 0.7048], ["Se", "2n", 0.2838, 0.5, 0.2986]], "relaxed_in": "r²SCAN+rVV10", "starting_structure": "a calculated one from the Alexandria database"}, "ground_state": {"method": "r²SCAN+rVV10", "program": "dft", "energy_above_hull_meV_per_atom": 22, "magnetic_order": "none"}, "notes_on_the_results": {"notes": ["The remaining notes are on the crystal's structure and ground state.", "The crystal lies 22 meV per atom above another structure of this formula, one from our own calculations in space group C2/c.", "At its size, the gap in r²SCAN+rVV10 is typically 20 to 40% too narrow, by our tests, and can be under half the real one."]}, "run_times": {"this_property": ["r²SCAN+rVV10 single point with band energies, 6 runs (8 atoms, 48 k-points): from 6 s (bands at 75 k-points) to 18 s (bands at 320 k-points) on 16 vCPUs, summing to 55 s.", "BoltzTraP2, band interpolation and Boltzmann transport (8 atoms, 3 bands, 531 irreducible k-points): 22 s on 4 vCPUs (Intel Xeon).", "Together these used 16 vCPU-minutes."]}}